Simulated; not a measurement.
{"formula": "BiO(IO3)", "space_group": "Pca2_1", "property": "point defect", "of": {"defect": "F on O's site", "site": ["O", "4a", 0.2398, 0.001, 0.7359]}, "method": {"name": "HSE06 supercell at one k-point, with the atoms held where r²SCAN+rVV10 left them after a search in PBEsol, and corrected for its size", "program": "VASP 6.6.1, with our DFT code for the band gap and the permittivities, and pydefect 0.10.1 for the correction"}, "notes": ["Charges from +1 to −1 were calculated, in a supercell of 96 atoms whose images lie 11.4 Å apart. There, at one mean-value k-point, away from Γ, VASP relaxed 13 defect structures with PBEsol, and then, with r²SCAN+rVV10, the best at each charge that the defect held. A relaxation stops, often at its first step in the second functional, once it is predicted to gain under 4 meV more in the first or 8 meV in the second, and that gain is counted. One that runs out of steps may have up to 50 meV left. The size correction (after Kumagai and Oba) uses a static permittivity of 17 to 41 by axis. Of three sites it is on the one that is lowest at a charge of +1, by 0.29 and 0.47 eV in PBEsol. Its other charges were started only there, and on another site its levels may differ. Of the four sites that O has, only three were calculated.", "Only the nearest neighbours are listed, so longer bonds may be left out.", "In such a compound of Bi, HSE06's gap may be too wide as well as too narrow, and the levels' depths err with it.", "The remaining notes are on the crystal's structure and ground state.", "Without spin–orbit coupling, a wide gap in r²SCAN+rVV10 of an oxide of Bi is typically within about 10% of the measured edge of absorption.", "With spin–orbit coupling a gap in r²SCAN+rVV10 is usually too narrow, so it needn't be nearer the real one than the gap without."], "caution": "Some of these results are doubtful; see the notes after them.", "values": {"host_band_gap_eV": 3.54, "stable_charges": [1, -1], "transition_levels": [{"charges": "+1/-1", "above_valence_band_eV": 2.76, "below_conduction_band_eV": 0.79}]}, "structure": {"cell": {"a": 5.621, "b": 11.016, "c": 5.702}, "sites": [["Bi", "4a", 0.016, 0.1102, 0], ["I", "4a", 0.0021, 0.368, 0.4776], ["O", "4a", 0.1177, 0.2189, 0.3859], ["O", "4a", 0.1531, 0.7017, 0.227], ["O", "4a", 0.2398, 0.001, 0.7359], ["O", "4a", 0.2418, 0.4315, 0.1342]], "relaxed_in": "r²SCAN+rVV10", "starting_structure": "a measured one from the Crystallography Open Database"}, "ground_state": {"method": "r²SCAN+rVV10", "program": "our DFT code", "energy_above_hull_meV_per_atom": 0, "magnetic_order": "none"}, "notes_on_the_results": {"notes": ["VASP then ran HSE06 on three of the defect's structures and on the perfect cell, with the atoms held. Those are the states that were stable in r²SCAN or might become so, and the hybrid hasn't tested any other charge. The valence-band top is the perfect cell's highest level, moved by r²SCAN's step from its k-point to the true top, and the gap of 3.5 eV is HSE06's by our DFT code. These values leave out spin–orbit coupling, which narrows the ground state's gap by 0.23 eV.", "As the Fermi level rises through the gap, the defect's charge goes from +1 to −1. (+1/−1) lies 2.76 eV above the valence-band top and 0.79 eV below the conduction-band bottom. It takes more than one electron at once (negative U), and there the charge 0 lies 0.78 eV higher by a hydrogen-like estimate.", "Counting from the valence-band top, the study from r²SCAN+rVV10's energies, in the same gap, has (+1/−1) at 2.66 eV.", "At a charge of +1, it has 4 Bi at 2.44 to 2.61 Å and 5 O at 2.64 to 2.84 Å, where O had 4 Bi at 2.27 to 2.49 Å and 5 O at 2.67 to 2.85 Å. At a charge of −1, it has 4 Bi at 2.44 to 2.59 Å and 5 O at 2.66 to 2.89 Å, where O had 4 Bi at 2.27 to 2.49 Å and 5 O at 2.67 to 2.85 Å, and one O atom has moved 1.1 Å off its site.", "At a charge of −1, HSE06 leaves a force of 0.9 eV/Å, net of any in the perfect cell, on an atom, so that state might gain up to some tenths of an eV by relaxing.", "At a charge of −1 the extra electrons spread widely from each of the search's usual starting structures that settled in PBEsol, whose conduction band lies too low. So four distorted starting structures were relaxed again at a k-point where that band lies 0.42 eV higher. The lowest structure that kept those electrons localised was relaxed in r²SCAN+rVV10 at the usual k-point, and kept them there too."], "on_the_method": {"known_error": "Twenty donors' levels were 0.13 eV from measured ones on average, but the eight deeper than 0.1 eV were 0.3 off and the worst 1.2."}}, "run_times": {"this_property": ["Our DFT code, r²SCAN single point (24 atoms, 24 k-points): 15 s on 4 vCPUs (AMD EPYC).", "Our DFT code, r²SCAN single point (24 atoms, 120 k-points): 10 s on 16 vCPUs (AMD EPYC).", "Our DFT code, r²SCAN single point with band energies, 3 runs (24 atoms, 24 k-points): from 13 s (bands at 48 k-points) to 21 s (bands at 61 k-points) on 16 vCPUs, summing to 54 s.", "Our DFT code, HSE06 single point with band energies (24 atoms, 24 k-points, bands at 4 k-points): 2.8 min on 16 vCPUs (AMD EPYC).", "Our DFT code, r²SCAN single point with band energies (24 atoms, 75 k-points, bands at 4 k-points): 31 s on 4 vCPUs (AMD EPYC).", "Our DFT code, r²SCAN DFPT Γ-point phonons, permittivity and Born charges with their ground state (24 atoms, 24 k-points, further k-points of its own for the field's response): 1.8 min on 16 vCPUs (AMD EPYC).", "Our DFT code, r²SCAN DFPT Γ-point phonons with their ground state (24 atoms, 100 k-points): 3.3 min on 16 vCPUs (AMD EPYC).", "pydefect, finite-size charge corrections, 15 runs: 2 to 3 s each on 4 vCPUs, summing to 31 s.", "Its runs, timed or not, include those on the perfect crystal, and the semilocal search for the defect's structures."]}}